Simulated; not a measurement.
{"formula": "YV2Si2", "space_group": "I4/mmm", "property": "relaxed structure and formation energy", "method": {"name": "r²SCAN", "program": "dft", "known_error": "On magnetic metals in our tests, it missed measured formation enthalpies by 0.08 eV per atom and volumes by 2% on average. Its competing phases and elements may have used any of our builds. Put on one zero, their energies agreed within 0.13 meV per atom in nine of ten, but about one magnetic run in fifty ended in another state."}, "notes": ["A learned potential took the relaxation's first steps, and DFT finished it. No distortion of lower symmetry was looked for, except any that an order of spins or orbitals brings, so the crystal may be unstable against one.", "The hull is built from a list of measured and predicted phases of these elements, in the same method. Most of those were relaxed by a learned potential and then loosely by DFT, which in a few left the potential's cell as it was.", "In our tests the cohesive energies of 22 transition metals missed by 0.4 eV per atom on average, and a compound carries its elements' errors in proportion.", "The states at the Fermi level are averaged over about 0.1 eV.", "The formation energy is relative to hcp Y (ferromagnetic in r²SCAN, unlike the real metal; the moments lower that metal by about 40 meV per Y atom), bcc V and diamond Si.", "Our list of phases has no other structure of this formula, so none was compared."], "caution": "Some of these results are doubtful; see the notes after them.", "structure": {"cell": {"a": 3.858, "c": 11.189}, "sites": [["Y", "2a", 0, 0, 0], ["V", "4d", 0, 0.5, 0.25], ["Si", "4e", 0, 0, 0.3917]], "relaxed_in": "r²SCAN", "before_relaxation": {"source": "a calculated one from the Alexandria database", "space_group": "I4/mmm", "cell": {"a": 3.851, "c": 11.246}, "sites": [["Y", "2a", 0, 0, 0], ["V", "4d", 0, 0.5, 0.25], ["Si", "4e", 0, 0, 0.3917]]}}, "values": {"formation_energy_eV_per_atom": -0.674, "energy_above_hull_meV_per_atom": 37, "cohesive_energy_eV_per_atom": 5.23, "band_gap_eV": 0.0, "states_at_fermi_level_per_eV_per_atom": 0.38, "unenhanced_sommerfeld_coefficient_mJ_per_K2_per_mol_of_atoms": 0.89, "density_g_per_cm3": 4.92, "volume_Å3_per_atom": 16.66, "magnetic_order": "antiferromagnetic", "kind_of_order_is_decided_in_this_method": true, "net_moment_μB_per_formula_unit": 0.0, "dimensions_of_bonding": 3, "is_polar": false, "nearest_neighbours_Å": {"Si–Si": 2.42, "V–Si": 2.5, "Y–Si": 2.99}, "neighbours": {"Y": "8 Si at 2.99 Å and 8 V at 3.40 Å", "V": "4 Si at 2.50 Å, 4 V at 2.73 Å and 4 Y at 3.40 Å", "Si": "1 Si at 2.42 Å, 4 V at 2.50 Å and 4 Y at 2.99 Å"}, "shortest_distances_of_other_pairs_Å": {"Y–Y": 3.86}, "lowest_mixture_of_other_formulas": [{"formula": "V5Si3", "space_group": "I4/mcm", "share_of_atoms": 0.4, "formation_energy_eV_per_atom": -0.622, "structure_is_from": "the Materials Project"}, {"formula": "YSi", "space_group": "Cmcm", "share_of_atoms": 0.4, "formation_energy_eV_per_atom": -0.9, "structure_is_from": "the Materials Project"}, {"formula": "V3Si", "space_group": "Pm-3n", "share_of_atoms": 0.2, "formation_energy_eV_per_atom": -0.509, "structure_is_from": "the Materials Project"}], "energy_above_that_mixture_meV_per_atom": 37}, "notes_on_the_results": {"notes": ["The relaxed crystal is itself among the listed phases, one built by analogy with a form of YMn₂Si₂.", "Only some starts reach its moments, and DFT often gives such a metal moments that the real one lacks, so this one's may not be real."]}, "run_times": {"relaxation_and_ground_state": ["The learned potential PET-OMat, first guess at the structure, which DFT may not use (5 atoms): 7 s on 4 vCPUs (Intel Xeon).", "r²SCAN single point, 15 runs: from 5 s (5 atoms, 400 k-points, spin-polarised, light settings) to 19 s (10 atoms, 200 k-points, spin-polarised, light settings) on 4 vCPUs (AMD EPYC), summing to 2.5 min.", "r²SCAN single point, 2 runs (10 atoms, 288 k-points, spin-polarised, light settings): 10 s each on 16 vCPUs (AMD EPYC).", "r²SCAN relaxation, 3 runs (5 atoms, 512 k-points): from 6 s (4 steps) to 20 s (spin-polarised, 6 steps) on 4 vCPUs (AMD EPYC), summing to 38 s.", "r²SCAN single point with band energies (5 atoms, 972 k-points, bands at 210 k-points, spin-polarised): 11 s on 16 vCPUs (AMD EPYC).", "Together these used 21 vCPU-minutes."]}}